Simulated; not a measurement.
{"material": "amorphous Ta₅₁Ti₂₈Al₁₆Nb₅ oxide", "family": "optical oxide films and glasses", "design": {"base": "Ta", "second": "Al", "second_percent": 16, "third": "Ti", "third_percent": 28, "fourth": "Nb", "fourth_percent": 5}, "nominal_atomic_percent": {"Al": 5.0, "Nb": 1.56, "O": 68.75, "Ta": 15.94, "Ti": 8.75}, "method": "One cell of this glass, which learned potentials quenched from the melt and DFT then relaxed. One cell's values scatter about the glass's. Springs kept the hot anions from pairing. So fast a quench leaves more disorder than a real glass has, and the composition may really crystallise or unmix. VASP then calculated the cells in r²SCAN+rVV10 at one k-point, without spin. A cell counts as relaxed if no force is over 0.15 eV/Å. A learned potential proposes how the ions follow a strain or a field, and directions in which it slides are pinned. That can leave one cell's modulus a fifth too high. The moduli are Voigt's averages, an upper bound. Neighbours are counted within 1.32 times the cation's usual distance to its three nearest anions, and their means are over the cations. The mean bond length averages each kind of bond's median. The formation energy is from the elements' crystals and molecules, whose runs had their own cutoff and k-meshes, with no correction. The electrons' responses are plain r²SCAN's. The spectrum is of independent electrons on a finer mesh, with the empty bands raised by HSE06's shift. Tauc's line is fitted where α is 30,000 to 200,000 per cm, and no gap is given where it ends well below the cells' lowest transitions. The index is at 633 nm, from ε∞ in a finite field, with that spectrum's dispersion.", "check_against_measurements": {"summary": "Against measurements on dense films and bulk glasses of oxides and oxynitrides, this method's mean error, and its root-mean-square error in a change, were: density 1% low and 5% (45 cases); Young's modulus 18% low and 21% (29 cases); index 1% high and 3% (34 cases); dielectric constant κ 3% low and 37% (76 cases); Tauc gap 13% low and 23% (31 cases, and 1 with no value). Over amorphous materials of all sorts, they were 1% high and 2% for 50 bond lengths, and 1% high and 13% for 53 coordination numbers. No formation energy or thermal conductivity was compared.", "properties": {"density": {"bar": "met", "least_change_taken_as_resolved": "12%"}, "Young's modulus": {"bar": "missed, with an error in a change of 21% (23% among films), against a bar of 11% and 64% for predicting no change", "least_change_taken_as_resolved": "26%"}, "refractive index": {"bar": "missed, with an error in a change of 4.1% among films, against a bar of 3.5% and 19% for predicting no change", "least_change_taken_as_resolved": "7%"}, "dielectric constant κ": {"bar": "missed, with an error in a change of 37% (45% among films), against a bar of 15% and 90% for predicting no change", "least_change_taken_as_resolved": "57%"}, "Tauc gap": {"bar": "missed, with an error in a change of 23%, against a bar of 9% and 39% for predicting no change", "least_change_taken_as_resolved": "26%"}, "mean bond length": {"bar": "missed, with an error in a change of 2.7% among films, against a bar of 2% and 22% for predicting no change", "least_change_taken_as_resolved": "4%"}, "mean coordination number": {"bar": "missed, with an error in a change of 13% (15% among films), against a bar of 10% and 69% for predicting no change", "least_change_taken_as_resolved": "17%"}}}, "atoms_in_the_cell": {"Al": 5, "Nb": 1, "O": 68, "Ta": 16, "Ti": 9}, "density_g_per_cm3": 5.711, "youngs_modulus_gpa": 95.971, "mean_coordination": 5.29, "mean_bond_length_angstrom": 1.914, "formation_energy_ev_per_atom": -3.11, "static_dielectric_constant": 17.073, "refractive_index": 2.082, "tauc_gap_ev": 4.431, "bulk_modulus_gpa": 70.162, "shear_modulus_gpa": 37.724, "electronic_dielectric_constant": 4.145, "hse06_gap_between_levels_at_gamma_ev": 4.281, "failures": [], "structure_from_the_learned_potential": {"cubic_cell_side_angstrom": 11.071, "positions_angstrom": {"Al": [[0.652, 0.269, 4.701], [2.573, 2.616, 4.317], [7.53, 9.678, 10.161], [2.25, 4.781, 9.744], [1.928, 8.447, 4.995]], "Nb": [[1.475, 1.948, 8.738]], "O": [[6.048, 4.297, 1.054], [3.162, 1.471, 9.352], [0.278, 8.512, 4.452], [7.152, 5.588, 6.355], [0.432, 11.047, 3.011], [2.834, 4.264, 5.027], [10.958, 2.14, 1.371], [10.132, 10.542, 8.264], [11.015, 2.164, 7.458], [3.686, 1.17, 4.51], [11.019, 4.461, 1.63], [9.083, 3.893, 6.817], [4.674, 6.228, 4.964], [6.588, 0.209, 3.326], [7.813, 1.232, 6.807], [2.105, 7.26, 6.379], [8.485, 9.155, 6.363], [0.538, 4.712, 6.1], [1.376, 5.987, 3.255], [6.32, 7.903, 5.835], [0.867, 8.717, 8.999], [5.398, 6.635, 0.5], [1.183, 9.816, 0.31], [4.63, 9.853, 5.004], [6.82, 3.157, 8.306], [5.722, 1.364, 10.04], [5.099, 0.691, 7.207], [2.096, 5.082, 0.489], [8.364, 4.74, 2.23], [7.27, 10.419, 0.636], [4.417, 7.393, 7.843], [2.26, 3.165, 2.706], [8.816, 4.873, 9.618], [8.072, 6.756, 0.364], [4.037, 5.365, 2.403], [2.13, 1.255, 0.827], [6.338, 5.911, 8.668], [1.928, 10.219, 5.299], [10.904, 6.542, 10.625], [8.862, 9.673, 3.031], [6.345, 8.475, 9.746], [3.23, 7.803, 3.972], [8.499, 1.789, 2.004], [9.821, 3.17, 4.158], [3.125, 9.668, 7.545], [4.212, 4.918, 7.058], [2.377, 1.244, 6.991], [8.951, 7.0, 4.731], [4.005, 5.286, 9.902], [0.593, 0.643, 9.723], [1.01, 2.025, 4.926], [7.545, 10.819, 8.794], [1.2, 3.312, 10.089], [2.134, 7.554, 1.299], [10.167, 0.25, 5.51], [5.346, 9.126, 2.683], [6.484, 6.882, 3.121], [4.721, 1.156, 1.801], [3.946, 10.365, 10.963], [9.988, 10.792, 0.465], [2.205, 3.773, 8.0], [3.395, 8.033, 10.028], [1.893, 6.125, 8.566], [10.353, 7.295, 2.019], [3.085, 10.127, 2.388], [8.876, 6.758, 7.93], [9.139, 8.79, 9.977], [3.634, 3.125, 0.358]], "Ta": [[10.62, 3.179, 5.943], [9.264, 6.751, 9.965], [9.824, 8.17, 3.515], [5.157, 7.064, 9.711], [9.601, 3.301, 2.327], [7.841, 4.696, 8.012], [2.335, 5.163, 6.803], [4.065, 1.151, 11.045], [6.469, 1.263, 8.302], [6.935, 5.867, 1.615], [10.802, 10.004, 9.999], [2.48, 8.049, 8.348], [4.696, 10.963, 3.185], [9.004, 10.862, 6.865], [5.205, 8.04, 4.208], [3.511, 11.061, 6.32]], "Ti": [[7.95, 0.009, 2.117], [1.555, 3.192, 1.094], [0.871, 6.264, 1.485], [3.087, 5.759, 3.772], [8.099, 7.35, 6.275], [4.302, 4.769, 0.635], [2.82, 9.188, 0.859], [5.384, 6.21, 6.706], [0.548, 0.394, 1.319]]}}, "structure_relaxed_by_dft": {"cubic_cell_side_angstrom": 11.051, "positions_angstrom": {"Al": [[0.647, 0.26, 4.668], [2.586, 2.625, 4.292], [7.52, 9.673, 10.124], [2.261, 4.748, 9.73], [1.904, 8.424, 5.0]], "Nb": [[1.437, 1.93, 8.741]], "O": [[6.027, 4.285, 1.066], [3.058, 1.276, 9.371], [0.241, 8.496, 4.516], [7.148, 5.579, 6.337], [0.382, 10.951, 3.001], [2.851, 4.251, 5.024], [10.958, 2.128, 1.419], [10.185, 10.444, 8.196], [10.956, 2.085, 7.467], [3.689, 1.188, 4.523], [11.017, 4.458, 1.624], [9.09, 3.882, 6.809], [4.644, 6.231, 4.958], [6.582, 0.244, 3.289], [7.8, 1.249, 6.766], [2.085, 7.207, 6.361], [8.493, 9.169, 6.262], [0.564, 4.581, 6.11], [1.375, 5.993, 3.262], [6.305, 7.883, 5.834], [0.853, 8.675, 8.994], [5.398, 6.633, 0.494], [1.231, 9.824, 0.266], [4.643, 9.856, 5.003], [6.819, 3.17, 8.294], [5.693, 1.357, 9.998], [5.078, 0.697, 7.201], [2.107, 5.078, 0.494], [8.348, 4.745, 2.216], [7.246, 10.408, 0.616], [4.39, 7.345, 7.82], [2.345, 3.211, 2.684], [8.836, 4.872, 9.609], [8.062, 6.75, 0.37], [4.066, 5.422, 2.392], [2.127, 1.259, 0.837], [6.336, 5.905, 8.654], [1.926, 10.207, 5.269], [10.908, 6.549, 10.629], [8.805, 9.67, 3.053], [6.34, 8.481, 9.695], [3.208, 7.812, 3.967], [8.472, 1.804, 1.934], [9.762, 3.135, 4.142], [3.096, 9.631, 7.5], [4.217, 4.867, 7.043], [2.346, 1.258, 6.997], [8.916, 6.96, 4.697], [4.005, 5.296, 9.886], [0.449, 0.709, 9.775], [1.028, 2.01, 4.869], [7.595, 10.825, 8.766], [1.181, 3.303, 10.094], [2.136, 7.558, 1.3], [10.151, 0.344, 5.495], [5.304, 9.135, 2.667], [6.477, 6.901, 3.132], [4.674, 1.219, 1.822], [4.043, 10.318, 11.032], [9.971, 10.706, 0.528], [2.246, 3.734, 8.044], [3.393, 8.03, 9.997], [1.887, 6.089, 8.551], [10.353, 7.317, 2.028], [3.038, 10.157, 2.42], [8.861, 6.771, 7.915], [9.117, 8.787, 9.967], [3.621, 3.126, 0.247]], "Ta": [[10.576, 3.073, 5.92], [9.262, 6.749, 9.955], [9.792, 8.174, 3.527], [5.148, 7.065, 9.683], [9.576, 3.297, 2.31], [7.854, 4.703, 7.996], [2.33, 5.118, 6.796], [4.061, 1.147, 11.034], [6.476, 1.28, 8.265], [6.912, 5.872, 1.626], [10.787, 9.984, 9.983], [2.46, 8.018, 8.324], [4.688, 10.974, 3.18], [9.004, 10.853, 6.856], [5.178, 8.054, 4.206], [3.49, 0.012, 6.309]], "Ti": [[7.945, 0.018, 2.089], [1.557, 3.181, 1.093], [0.865, 6.268, 1.483], [3.083, 5.745, 3.761], [8.088, 7.349, 6.247], [4.297, 4.769, 0.632], [2.849, 9.192, 0.895], [5.373, 6.169, 6.687], [0.538, 0.373, 1.32]]}}, "run_times": ["melt and quench on the learned potential PET-MAD-S 1.6 (with VASP's single points, to correct its pressure), 6 runs (96 to 100 atoms): 4,175 to 8,660 s each on 4 vCPUs (AMD EPYC, Intel Xeon).", "r²SCAN+rVV10 relaxation in VASP, 6 runs (96 to 100 atoms): 263 to 3,055 s each on 16 vCPUs (AMD EPYC, Intel Xeon).", "r²SCAN response to a field in VASP, 4 runs (96 to 99 atoms): 1,265 to 3,297 s each on 16 vCPUs (AMD EPYC).", "r²SCAN+rVV10 force constants in VASP, 4 runs (96 to 99 atoms): 467 to 2,659 s each on 16 vCPUs (AMD EPYC, Intel Xeon).", "r²SCAN+rVV10 elastic constants in VASP, 6 runs (96 to 100 atoms): 1,134 to 1,541 s each on 16 vCPUs (AMD EPYC, Intel Xeon).", "HSE06 levels in VASP, 4 runs (96 to 99 atoms): 194 to 365 s each on 16 vCPUs (AMD EPYC).", "r²SCAN optical spectrum in VASP, 4 runs (96 to 99 atoms): 486 to 963 s each on 16 vCPUs (AMD EPYC, Intel Xeon).", "r²SCAN response to a field in VASP (again, by damped steps, as the Born charges had missed their sum rule) (99 atoms): 2,864 s on 16 vCPUs (AMD EPYC)."]}